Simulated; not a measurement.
{"formula": "AgAu5Sn6", "space_group": "C2/m", "property": "electric field gradients and quadrupole couplings", "method": {"name": "r²SCAN", "program": "dft", "known_error": "These runs use's own PAW data, which differ from the ground state's."}, "notes": ["The gradients are for atoms at rest. Vzz is the tensor's principal value of largest size. A coupling is the size of eQVzz/h, for the isotope's tabulated quadrupole moment Q (Stone, IAEA, INDC(NDS)-0833, 2021). A site's number counts its element's sites in the structure's order.", "Spin–orbit coupling is left out, which can move the gradients at and beside Au and Sn. In our tests it moved some heavy elements' by next to nothing, and Bi's in Bi₂Se₃ by over half."], "caution": "Some of these results are doubtful; see the notes after them.", "structure": {"cell": {"a": 7.968, "b": 11.078, "c": 6.378, "beta": 105.56}, "sites": [["Ag", "2a", 0, 0, 0], ["Au", "2d", 0, 0.5, 0.5], ["Au", "4g", 0, 0.3178, 0], ["Au", "4h", 0, 0.1462, 0.5], ["Sn", "4i", 0.271, 0, 0.7706], ["Sn", "8j", 0.2364, 0.3268, 0.732]], "relaxed_in": "r²SCAN", "starting_structure": "a calculated one from the Alexandria database"}, "values": {"sites": {"Ag": {"Vzz_1e21_V_per_m2": -3.94, "asymmetry": 0.1}, "Au1": {"Vzz_1e21_V_per_m2": -12.4, "asymmetry": 0.34, "Vzz_axis": "at 52° to its shortest bond (to Sn)", "isotope": "197Au", "quadrupole_coupling_size_MHz": 164, "highest_NQR_line_MHz": 83.7}, "Au2": {"Vzz_1e21_V_per_m2": -13.1, "asymmetry": 0.3, "Vzz_axis": "at 41° to its shortest bond (to Sn)", "isotope": "197Au", "quadrupole_coupling_size_MHz": 173, "highest_NQR_line_MHz": 87.6}, "Au3": {"Vzz_1e21_V_per_m2": -14.4, "asymmetry": 0.43, "Vzz_axis": "at 43° to its shortest bond (to Sn)", "isotope": "197Au", "quadrupole_coupling_size_MHz": 190, "highest_NQR_line_MHz": 98.1}, "Sn1": {"Vzz_1e21_V_per_m2": -10.8, "asymmetry": 0.04}, "Sn2": {"Vzz_1e21_V_per_m2": -8.76, "asymmetry": 0.5}}}, "ground_state": {"method": "r²SCAN", "program": "dft", "energy_above_hull_meV_per_atom": 81, "magnetic_order": "none"}, "notes_on_the_results": {"notes": ["At Au2, a coarser mesh of k-points changes the gradient by 6%.", "At Au3, a coarser mesh of k-points changes the gradient by 6%.", "By Löwdin's projections in the DFT code, Au1's d orbitals hold 9.61 electrons, and dxy + dx²−y² − (dxz + dyz)/2 − dz² is +0.04, with z along the axis of Vzz; Au2's d orbitals hold 9.63 electrons, and dxy + dx²−y² − (dxz + dyz)/2 − dz² is +0.05, with z along the axis of Vzz; Au3's d orbitals hold 9.64 electrons, and dxy + dx²−y² − (dxz + dyz)/2 − dz² is +0.05, with z along the axis of Vzz. These counts move charge from anions to cations, so they compare only between sites with like neighbours, and to about 0.03 electron. A positive imbalance makes Vzz more positive, but uneven p orbitals, which aren't counted, often outweigh it.", "The gradient at Au1, Au2 and Au3 is less sure than the known error says. Those of linear gold(I) were 11 to 38% too small, and those of square-planar gold(III) up to 1.9 mm/s off, most of all where the measured one is near zero.", "At Ag, Sn1 and Sn2, a coarser mesh of k-points may change the gradient by up to a quarter, or by 0.04 × 10²¹ V/m² where it is small."]}, "run_times": {"this_property": ["r²SCAN single point with electric field gradients (12 atoms, 720 k-points): 46 s on 16 vCPUs (Intel Xeon).", "r²SCAN single point with electric field gradients on a coarser k-mesh as a check (12 atoms, 392 k-points): 2.5 min on 4 vCPUs (Intel Xeon).", "r²SCAN single point (12 atoms, 392 k-points): 20 s on 16 vCPUs (Intel Xeon).", "Together these used 27 vCPU-minutes."]}}